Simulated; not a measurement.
{"formula": "Cs2PdBi2", "space_group": "Cmcm", "property": "band gap", "method": {"name": "HSE06, without phonons or spin–orbit coupling, but for the values that name the coupling", "program": "dft", "known_error": "In our tests on nine compounds of Pd, Pt or Ir without moments, none an oxide, fluoride or chloride, HSE06 missed the measured gap by 0.3 eV on average, either way."}, "notes": ["HSE06's band edges were sought on its k-mesh, at points where the ground state's bands lie at or near their edges, and where its own levels pointed to a narrower gap. So a place that symmetry doesn't fix is usually taken from those bands, and is only rough.", "The change that spin–orbit coupling makes to the gap is from HSE06 made self-consistent with it.", "Coordinates of k are in the reciprocal axes of the conventional cell."], "structure": {"cell": {"a": 7.584, "b": 15.172, "c": 6.929}, "sites": [["Cs", "4c", 0, 0.1933, 0.25], ["Cs", "4c", 0, 0.6081, 0.25], ["Pd", "4a", 0, 0, 0], ["Bi", "8g", 0.195, 0.8986, 0.25]], "relaxed_in": "r²SCAN+rVV10", "starting_structure": "a calculated one from the Materials Project"}, "values": {"band_gap_eV": 1.02, "gap_type": "indirect", "valence_top_at": "zone-boundary point k = (0, 0, 0.5)", "conduction_bottom_at": "near k = (0.48, 0, 0)", "least_direct_gap_eV": 1.3, "least_direct_gap_at": "near k = (0.48, 0, 0)", "band_gap_with_spin_orbit_eV": 0.85, "least_direct_gap_with_spin_orbit_eV": 0.96}, "ground_state": {"method": "r²SCAN+rVV10", "program": "dft", "energy_above_hull_meV_per_atom": 0, "band_gap_eV": 0.8, "band_gap_with_spin_orbit_eV": 0.71, "magnetic_order": "none"}, "notes_on_the_results": {"notes": ["The coupling changes the ground state's gap, and its direct gaps on average, by so little that the bands are taken not to be inverted by it."]}, "run_times": {"this_property": ["HSE06 single point with band energies (10 atoms, 48 k-points, bands at 7 k-points): 39 s on 32 vCPUs (AMD EPYC).", "HSE06 single point with band energies (10 atoms, 3×3×3 k-mesh, bands at 9 k-points): 39 s on 16 vCPUs (AMD EPYC).", "HSE06+SOC single point with band energies (10 atoms, 3×3×3 k-mesh, bands at 2 k-points): 1.7 min on 32 vCPUs (AMD EPYC).", "Together these used 87 vCPU-minutes."]}}